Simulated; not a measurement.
{"formula": "NiP", "space_group": "Pbca", "property": "Seebeck coefficient against doping and temperature", "of": {"carriers": "holes"}, "method": {"name": "Boltzmann equation at a constant relaxation time, on r²SCAN's bands with spin–orbit coupling", "program": "The DFT code and BoltzTraP2 26.3.1", "known_error": "In our tests on six undoped semimetals at 300 K, it had the wrong sign in four, and missed the measured coefficients by 9 to 177 μV/K. In later tests with the DFT code on ScAs and WSi₂, whose bands overlap by over 1 eV, it had the right signs, and missed their small coefficients by up to 7 μV/K. Our only test on a doped crystal whose bands overlap by over 0.1 eV in r²SCAN was Cu₃SbSe₄, which is really a semiconductor, and there it missed measured coefficients by up to 340 μV/K."}, "notes": ["BoltzTraP2 interpolated the bands from 797 k-points that symmetry leaves distinct, and misses further points near the edges by about 5 meV.", "Each mass is that of one parabolic band with as many holes and the same conductivity or Seebeck coefficient. Those are of the holes alone, and count the undoped crystal's own among them.", "The values without an axis are for grains of all orientations side by side.", "While one sign of carrier conducts, the coefficient depends on how the relaxation time changes with energy, and not on its length. The second set of values has scattering in proportion to the density of states, which in doped crystals missed measurements by more, nearly always falling short, and sometimes had the wrong sign. Among undoped semimetals it had the measured sign in CoSi, NbP, NbAs, TaAs and ScAs, but on r²SCAN's bands not in Fe₂VAl.", "Doping only moves the Fermi level in the static crystal's bands, which is crude at 10²¹ per cm³. Phonon drag and polarons are left out, and whether the crystal can be so doped or so heated isn't calculated."], "caution": "Some of these results are doubtful; see the notes after them.", "structure": {"cell": {"a": 4.851, "b": 6.873, "c": 5.997}, "sites": [["Ni", "8c", 0.0151, 0.1021, 0.1935], ["P", "8c", 0.1743, 0.1124, 0.5567]], "relaxed_in": "r²SCAN", "starting_structure": "a measured one from the Crystallography Open Database"}, "values": {"net_doping_per_cm3": [1e+18, 1e+19, 1e+20, 1e+21], "seebeck_coefficient_microvolt_per_K": {"300 K": [-4, -4, -4, -1], "600 K": [-9, -9, -8, -3], "900 K": [-12, -12, -11, -5]}, "seebeck_coefficient_with_scattering_by_density_of_states_microvolt_per_K": {"300 K": [-18, -18, -19, -24], "600 K": [-29, -29, -29, -29], "900 K": [-32, -32, -32, -31]}, "seebeck_coefficient_by_axis_microvolt_per_K": {"a": {"300 K": [-21, -21, -21, -21], "600 K": [-39, -39, -39, -38], "900 K": [-53, -53, -53, -51]}, "b": {"300 K": [-1, -1, 0, 8], "600 K": [2, 3, 4, 14], "900 K": [8, 8, 9, 18]}, "c": {"300 K": [9, 9, 9, 4], "600 K": [9, 9, 9, 7], "900 K": [6, 6, 6, 6]}}, "conductivity_over_relaxation_time_1e18_per_ohm_m_s": {"300 K": [130, 130, 130, 130], "600 K": [140, 140, 140, 130], "900 K": [140, 140, 140, 140]}, "conductivity_over_relaxation_time_by_axis_1e18_per_ohm_m_s": {"a": {"300 K": [120, 120, 120, 110], "600 K": [130, 130, 130, 120], "900 K": [140, 140, 140, 120]}, "b": {"300 K": [160, 160, 160, 160], "600 K": [170, 170, 170, 170], "900 K": [190, 190, 190, 190]}, "c": {"300 K": [110, 110, 110, 110], "600 K": [110, 110, 110, 110], "900 K": [110, 110, 110, 110]}}, "undoped_seebeck_coefficient_microvolt_per_K": {"300 K": -4, "600 K": -9, "900 K": -12}, "undoped_seebeck_coefficient_with_scattering_by_density_of_states_microvolt_per_K": {"300 K": -18, "600 K": -29, "900 K": -32}, "undoped_seebeck_coefficient_by_axis_microvolt_per_K": {"a": {"300 K": -21, "600 K": -39, "900 K": -53}, "b": {"300 K": -1, "600 K": 2, "900 K": 8}, "c": {"300 K": 9, "600 K": 9, "900 K": 6}}, "undoped_conductivity_over_relaxation_time_1e18_per_ohm_m_s": {"300 K": 130, "600 K": 140, "900 K": 140}, "undoped_conductivity_over_relaxation_time_by_axis_1e18_per_ohm_m_s": {"a": {"300 K": 120, "600 K": 130, "900 K": 140}, "b": {"300 K": 160, "600 K": 170, "900 K": 190}, "c": {"300 K": 110, "600 K": 110, "900 K": 110}}, "undoped_carriers_of_each_sign_per_cm3": {"300 K": 1.4e+21, "600 K": 1.6e+21, "900 K": 1.9e+21}, "fermi_level_below_the_valence_band_top_eV": {"300 K": [0.33, 0.33, 0.34, 0.38], "600 K": [0.33, 0.33, 0.33, 0.37], "900 K": [0.32, 0.32, 0.32, 0.36]}, "conductivity_mass_in_electron_masses": {"300 K": [0.65, 0.65, 0.66, 0.77], "600 K": [0.75, 0.75, 0.76, 0.85], "900 K": [0.88, 0.88, 0.89, 0.96]}, "seebeck_mass_in_electron_masses": {"300 K": [1.7, 1.7, 1.7, 1.8], "600 K": [1.9, 1.9, 1.9, 2.0], "900 K": [2.0, 2.0, 2.0, 2.0]}, "overlap_of_these_bands_eV": 0.57}, "ground_state": {"method": "r²SCAN", "program": "dft", "energy_above_hull_meV_per_atom": 17, "magnetic_order": "none"}, "notes_on_the_results": {"notes": ["The undoped crystal's own electrons and holes change the coefficient by 10 μV/K or more up to 10²¹ per cm³ at 300 K, up to 10²¹ at 600 K and up to 10²¹ at 900 K, and the second set's often at heavier doping and lower temperature too. Those values, of which some even have their sign reversed, hang on the overlap, and on giving electrons and holes the same relaxation time. r²SCAN can close a real gap. HSE06 gives these bands no gap.", "The bands have an overlap of 0.57 eV, against an overlap of 0.56 eV without spin–orbit coupling. A narrow gap or an overlap can change much with the method, and these results with it.", "Within 0.3 eV of their top, the valence bands have maxima at a point near k = (0, 0.1, 0.25) (2 valleys), at a point near k = (0.24, 0, 0.18) (4 valleys, 0.17 eV lower) and at a point near k = (0.47, 0, 0.3) (2 valleys, shared by 2 bands, 0.19 eV lower). Here k is in the reciprocal axes of the conventional cell. Valleys with a barrier of under 15 meV between them count as one.", "If the real crystal has a gap, even HSE06 may leave it too narrow or closed, since the structure was relaxed without one, which can move the bonds that set it.", "The undoped values hang on the overlap, and the coefficient above all on the assumption that electrons and holes have the same relaxation time.", "No doping that was calculated gives the coefficient the carriers' own sign, so they have no power factor."]}, "run_times": {"this_property": ["r²SCAN+SOC single point with band energies, 7 runs (16 atoms, 240 k-points): from 39 s (bands at 45 k-points) to 70 s (bands at 131 k-points) on 16 vCPUs (AMD EPYC), summing to 6.8 min.", "BoltzTraP2, band interpolation and Boltzmann transport (16 atoms, 19 bands, 797 irreducible k-points): 30 s on 4 vCPUs (AMD EPYC).", "BoltzTraP2, band interpolation and search for valleys (16 atoms, 19 bands, 797 irreducible k-points): 20 s on 4 vCPUs (AMD EPYC).", "Together these used 1.9 vCPU-hours."]}}